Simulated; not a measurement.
{"property": "adsorption energy", "adsorbate": "MeSO3H", "adsorbate_name": "methanesulfonic acid", "adsorbate_formula": "CH4O3S", "surface": "dried amorphous SiO₂, with strained, exposed Si and 1.4 free OH per nm²", "series": ["Adsorption of MeSO3H on amorphous SiO₂, changing how the surface is ended"], "definition": "The energy of the slab with one adsorbate, less those of the relaxed clean slab and the free adsorbate, so that a negative one means binding. It has no zero-point, thermal or spin–orbit term.", "method": "Plane-wave PAW DFT, with a dipole correction and Gaussian smearing of 0.01 eV, extrapolated to none. r²SCAN+rVV10 relaxed the slabs at a cutoff of 570 eV with the Γ point. rev-vdW-DF2, RPBE-D3, HSE06-D3 and ωB97M-V are self-consistent single points on those structures, at 510 eV (570 for ωB97M-V). D3 is the dftd3 library's, with zero damping for RPBE and Becke–Johnson damping for HSE06. The free adsorbate is in a box, at Γ, relaxed from a conformer that the learned potential OrbMol chose. The DFT code's cutoffs are the middle of a smooth edge, and its single points have its search for lower electronic states. The slab's runs have no spin, and that with the adsorbate was tested for a magnetic state.", "slab": "The slab was cut from a glass that the learned potential PET-MAD-S 1.6 quenched from the melt, and that r²SCAN+rVV10 relaxed to zero stress. Its lower part is held, and the cut bonds there are capped with H or OH. That potential chose which silanols to condense, and annealed the top, and r²SCAN+rVV10 then chose among several forms. Its cell has 58 O, 29 Si and 8 H, and one adsorbate on one side, which is 0.69 per nm².", "search": "The learned potential PET-MAD with D3 and another learned potential proposed poses from 240 starts and 48 further moves. DFT took a few steps in 13 trials, and went on to relax 7. The search was for the whole molecule, and didn't look for its reactions, whose products may lie much lower. Starts were put in contact, so a barrier may lie between the gas and a structure here.", "known_errors": "Against 14 measured energies of small molecules on hydroxylated silica, r²SCAN+rVV10 failed our check. It missed them by 0.51 eV on average (95% of their mean), mostly binding too strongly, and changes between like cases by 0.30 eV (326%). The other methods' errors in the energies were 83% in rev-vdW-DF2, 78% in RPBE-D3, 101% in HSE06-D3 and 93% in ωB97M-V. All but one of those cases set a powder against the best site of a small patch of glass, which has deep hollows and strained Si. They leave out additions across a Si–O bond, by a rule made after the first results. On quartz, the one crystal, r²SCAN+rVV10's error was 5%. In 76 adsorptions of molecules on silicon and, less often, its oxide and nitride, mostly weak ones, the mean differences from our values corrected to CCSD(T) were 8% (0.05 eV) for r²SCAN+rVV10, 10% for rev-vdW-DF2, 12% for ωB97M-V, 15% for RPBE-D3 and 17% for HSE06-D3. In 70 random cases, two searches that were at least as thorough as this one differed by over 0.05 eV in five (by up to 1.2 eV, or about 50%), and in a sixth only one of them found a minimum with the molecule whole. So a lower structure is missed in a few per cent or more. In 25 cases, 1.3 to 2 times the area moved the energy by 0.02 eV on average (1%), and 0.19 at most. In 27 cases on nine crystalline faces, a slab half as thick again moved it by 0.01 eV on average (1%) and 0.08 at most, but on rutile TiO₂(110) the thickness moved it by up to 0.3 eV (12%). ", "notes": ["This is one patch of 1.5 nm² of one glass, whose sites differ from each other and from other patches'. It has strained small rings, and hollows about 5 Å deep. Its two silanols are a vicinal pair, with no hydrogen bond. One top Si is strongly flattened, and may be unusually reactive.", "The energies here count from a higher, metastable form."], "lower_product_from_another_start": {"about": "So in r²SCAN+rVV10 the whole adsorbate is at best metastable. The barrier to this wasn't calculated and may be high, and other products may lie lower.", "binding": "It is split into CH3O3S (bonded to the surface's Si) and H (bonded to the surface's O). Within the adsorbate 1 O–H bond opened. Within the slab 1 Si–O bond opened."}, "in_r²SCAN+rVV10": {"geometry": {"about": "A bond here is a distance within 0.4 Å of the sum of two covalent radii, or 0.3 Å with H.", "binding": "1 of its O is bonded to 1 Si of the surface. It donates 1 hydrogen bond.", "bonds_to_the_surface": {"adsorbate O (which had bonds to 1 S) to surface Si (which had bonds to 4 O)": {"ang": [1.81], "bond_index_ICOBI": [0.48]}}, "hydrogen_bonds_ang": [{"adsorbate O–H···O": 1.7}], "height_of_its_lowest_O_over_the_outermost_O_ang": 0.35, "its_most_changed_bonds_free_and_adsorbed_ang": {"S–O": [[1.424, 1.497], [1.607, 1.549], [1.432, 1.417]], "O–H": [[0.967, 1.005]], "S–C": [[1.766, 1.756]]}, "largest_move_in_the_slab_but_for_H_ang": {"O": 0.35}, "shortest_distance_to_its_periodic_images_ang": 8.53}, "parts_of_the_energy_eV": {"straining_the_slab": 1.23, "straining_the_adsorbate": 0.63, "joining_the_two_in_those_shapes": -3.19}, "rVV10's_term_within_the_whole_eV": -0.32, "bader_charges_e": {"net_on_the_adsorbate's_atoms": -0.01, "at_its_closest_bonds_before_and_after": {"adsorbate O (which had bonds to 1 S)": [-1.37, -1.47], "surface Si (which had bonds to 4 O)": [3.31, 3.35]}}, "dipole_of_the_free_adsorbate_debye": 3.8, "shift_of_the_vacuum_level_on_adsorption_eV": -0.28, "other_relaxed_structures": [{"binding": "No atom of it is within bonding distance of the surface. It donates 1 hydrogen bond and accepts 1 hydrogen bond.", "energy_from_the_same_zero_eV": -1.02}], "structure": {"about": "In Å, from the slab's nearest atom, with z along the outward normal.", "cell_ang": [[12.048, 0.0, 0.0], [-0.184, 12.041, 0.0], [0.0, 0.0, 31.0]], "adsorbate": ["C -3.19 1.69 0.92", "S -2.03 2.89 1.47", "O -2.24 4.20 0.77", "O -2.08 3.06 2.88", "O -0.65 2.37 1.01", "H -2.94 0.76 1.42", "H -3.14 1.61 -0.16", "H -4.18 2.03 1.24", "H -0.62 1.40 0.73"], "nearest_atoms_of_the_slab": ["O 0.00 0.00 0.00", "Si -2.80 4.57 -0.91", "O -1.86 3.20 -1.46", "O -3.49 6.03 -0.33", "O -4.33 3.76 -0.87", "Si 1.23 0.68 -0.97", "O -4.68 -1.07 0.24", "O 0.31 1.59 -1.94", "O -1.82 5.56 -1.88", "O -2.28 -1.74 -0.21", "Si -0.68 -1.51 -0.39", "O -3.97 2.46 -3.25", "O 2.48 1.65 -0.46", "Si -0.67 2.78 -2.48", "H -5.63 -1.19 0.27", "Si -5.93 4.17 -1.03", "O -7.17 3.23 -0.44", "Si -3.82 -2.18 -0.59", "O -3.00 0.08 -3.54"]}}, "orbital_levels_from_the_vacuum_eV": {"about": "A thin slab's edges differ from a thick crystal's, and may be those of either face. An empty level within 1.2 eV of the vacuum is left out.", "r²SCAN+rVV10": {"clean_slab_over_the_whole_zone": {"highest_filled": -8.0, "lowest_empty": -2.19}, "free_adsorbate": {"highest_filled": -7.95}, "with_the_adsorbate_on_the_mesh": {"highest_filled": -7.23, "lowest_empty": -1.96, "shares_of_those_on_the_adsorbate": [0.01, 0.1]}}, "HSE06": {"clean_slab_over_the_whole_zone": {"highest_filled": -8.93, "lowest_empty": -2.01}, "free_adsorbate": {"highest_filled": -8.87}, "with_the_adsorbate_on_the_mesh": {"highest_filled": -8.14, "lowest_empty": -1.79, "shares_of_those_on_the_adsorbate": [0.01, 0.12]}}}, "runs_below": "They are those on the slab with its adsorbate, and any that ran out of memory. The references' had like inputs, and are left out with their warnings. The first steps were stopped after six on purpose, which the DFT code can call a failure.", "run_times": ["relaxations with a learned potential, and not DFT (104 atoms): 68 s on one shared H100.", "search for poses with the learned potential PET-MAD-S 1.6.0 and D3 (104 atoms): 1,008 s on 16 vCPUs (Intel Xeon).", "r²SCAN+rVV10 first steps from several poses in the DFT code, 4 runs (104 atoms): 171 to 463 s each on 8 vCPUs (AMD EPYC, Intel Xeon).", "r²SCAN+rVV10 relaxation, 7 runs (104 atoms): 64 to 547 s each on 8 vCPUs (AMD EPYC, Intel Xeon).", "r²SCAN+rVV10 single point, 4 runs (104 atoms): 152 to 308 s each on 8 vCPUs (Intel Xeon).", "rev-vdW-DF2 and RPBE single points, 2 runs (104 atoms): 33 to 35 s each on 8 vCPUs (AMD EPYC).", "HSE06 single point, 2 runs (104 atoms): 221 to 720 s each on 8 vCPUs (AMD EPYC, Intel Xeon).", "run in the DFT code that needed more memory, 2 runs: 341 to 447 s each on 8 vCPUs (AMD EPYC).", "ωB97M-V single point, 2 runs (104 atoms): 387 to 701 s each on 16 vCPUs (AMD EPYC, Intel Xeon)."]}